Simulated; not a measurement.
{"formula": "C4H12Cu3Mo2N2O10", "space_group": "P-1", "property": "refractive index and optical absorption", "method": {"name": "r²SCAN+U+rVV10 by independent particles, moved to HSE06's gap, without excitons, local fields, phonons or spin–orbit coupling", "program": "dft", "known_error": "We have no test on magnets, and in our tests on 54 other crystals with direct gaps over 1.2 eV, it missed the refractive index measured below the gap by 3% on average."}, "notes": ["The onsets share the error of HSE06's gap. In our tests on nine magnetic oxides of copper, HSE06's gap was always wider than the measured one, by 1.4 eV on average.", "The remaining notes are on the crystal's structure and ground state.", "r²SCAN binds monovalent Cu in oxides too weakly against divalent Cu and the metal, by about 0.1 eV for each Cu atom in our test against measurement. So it makes Cu₂O unstable against CuO and Cu, though the real one is stable.", "r²SCAN+U+rVV10 can choose the wrong magnetic order, or give one to a crystal that really has none."], "caution": "Some of these results are doubtful; see the notes after them.", "structure": {"cell": {"a": 5.643, "b": 5.658, "c": 9.355, "alpha": 95.13, "beta": 91.89, "gamma": 100.23}, "sites": [["N", "2i", 0.0943, 0.518, 0.6492], ["H", "2i", 0.0776, 0.824, 0.4379], ["H", "2i", 0.0923, 0.1934, 0.3231], ["H", "2i", 0.242, 0.2138, 0.5759], ["H", "2i", 0.2521, 0.637, 0.6386], ["H", "2i", 0.2904, 0.4033, 0.0953], ["H", "2i", 0.275, 0.4777, 0.3771], ["Cu", "1a", 0, 0, 0], ["Cu", "2i", 0.1253, 0.4631, 0.8569], ["Mo", "2i", 0.4692, 0.9451, 0.1843], ["C", "2i", 0.0906, 0.3002, 0.549], ["C", "2i", 0.1036, 0.3598, 0.3932], ["O", "2i", 0.1256, 0.3546, 0.0545], ["O", "2i", 0.141, 0.904, 0.168], ["O", "2i", 0.361, 0.8348, 0.9158], ["O", "2i", 0.427, 0.337, 0.8253], ["O", "2i", 0.4656, 0.929, 0.6412]], "relaxed_in": "r²SCAN+U+rVV10 (U = 2.7 eV on Mo)", "starting_structure": "a measured one from the Crystallography Open Database"}, "values": {"refractive_index_at_long_wavelengths": 1.92, "electronic_permittivity": 3.68, "refractive_index_at_589_nm": 1.96, "refractive_index_at_589_nm_by_polarisation": {"at 26° from a": 1.92, "at 20° from b": 1.96, "at 16° from c": 2.01}, "birefringence_at_long_wavelengths": 0.069, "birefringence_at_589_nm": 0.088, "abbe_number": 26, "onset_of_direct_absorption_at_1_per_μm_eV": 3.65, "onset_above_band_gap_eV": 0.15, "onset_of_direct_absorption_at_10_per_μm_eV": 4.08, "direct_absorption_at_589_nm_per_μm": 0, "efficiency_of_an_ideal_solar_cell_0.5_μm_thick_by_direct_absorption_percent": 0.9}, "ground_state": {"method": "r²SCAN+U+rVV10", "program": "dft", "energy_above_hull_meV_per_atom": 199, "magnetic_order": "antiferromagnetic"}, "notes_on_the_results": {"notes": ["Every transition is moved up by 2.41 eV, which makes the least direct gap 3.52 eV, as in HSE06. That is also its band gap, to within 0.02 eV.", "The transition across r²SCAN+U+rVV10's least direct gap is forbidden or nearly so: its Kane energy 2|p|²/m is under 0.01 eV. No transition at that point up to 3.0 eV higher has a mean Kane energy of 1 eV.", "Some polarisation reaches 1 per μm at 3.54 eV, and at 3.84 eV all of them do, a spread of 0.30 eV. The first polarisation lies at 42° from c and the last at 30° from b, 66° apart. In between, the strongest absorption falls back to 1.1 per μm, at 3.62 eV.", "Up to 11 eV, the mean ε₂, smoothed, has peaks of 1.7 at 4.2 eV, 2.1 at 6.3 eV, 3.8 at 7.3 eV and 3.0 at 8.8 eV.", "The shift exceeds the gap that it corrects, so the strength of the absorption near the edge is uncertain. Where that absorption is strong, the index is uncertain too, even at long wavelengths. In a magnet one shift for all transitions is crude, and those within an ion's own shell, which colour many such crystals, are missing.", "The remaining notes are on the crystal's structure and ground state.", "The crystal has moments on Cu, which has no U, and in our tests on such compounds the gap in r²SCAN+U+rVV10 was typically a third of HSE06's."]}, "run_times": {"this_property": ["HSE06 single point with band energies (66 atoms, 16 k-points, bands at 4 k-points, spin-polarised): 2.0 min on 32 vCPUs (AMD EPYC).", "r²SCAN+U+rVV10 single point with independent-particle optics, 2 runs (66 atoms, 72 k-points, spin-polarised): 3.0 min (1 k-point for the optics, 98 empty bands) and 44 min (169 empty bands) on 16 vCPUs (AMD EPYC).", "Together these used 14 vCPU-hours."]}}